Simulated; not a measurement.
{"formula": "Ca3Fe3N5", "space_group": "P-1", "property": "magnetic ground state among collinear orders", "method": {"name": "r²SCAN", "program": "dft", "known_error": "On insulators without a U in our tests, it told rightly whether a magnet has a net moment or is an antiferromagnet in 124 of 135, missed measured ordered moments by 0.4 μB on average, and gave an order to 9 of 22 that really have none. Its competing phases and elements may have used one too. Put on one zero, their energies agreed within 0.13 meV per atom in nine of ten, but about one magnetic run in fifty ended in another state."}, "notes": ["The moments are spins alone, and a site's is that within a sphere whose radius is about 0.4 of its atom's shortest bond.", "A label such as Fe1 counts that element's sites, in the structure's order."], "caution": "Some of these results are doubtful; see the notes after them.", "values": {"magnetic_order": "antiferromagnetic", "kind_of_order_is_decided_in_this_method": true, "net_moment_μB_per_formula_unit": 0.0, "site_moments_μB": {"Fe1": [3.0, -3.0], "Fe2": [2.92, -2.92], "Fe3": [2.94, -2.94], "N1": [0.04, -0.04], "N4": [0.04, -0.04], "N5": [0.07, -0.07]}, "list_of_orders": [{"order": "the ground state's order (spins opposed in all of the Fe3–Fe3 pairs at 2.41 Å, all of the Fe1–Fe1 pairs at 2.48 Å, all of the Fe1–Fe2 pairs at 2.48 Å, none at 3.34 Å, all of the Fe2–Fe3 pairs at 3.34 Å, none of the Fe1–Fe3 pairs at 3.38 Å, all of the Fe2–Fe3 pairs at 3.74 Å and all of the Fe1–Fe2 pairs at 3.85 Å)", "energy_meV_per_magnetic_atom": -586}, {"order": "spins opposed in all of the Fe3–Fe3 pairs at 2.41 Å, all of the Fe1–Fe1 pairs at 2.48 Å, all of the Fe1–Fe2 pairs at 2.48 Å, none at 3.34 Å, all of the Fe2–Fe3 pairs at 3.34 Å, all of the Fe1–Fe3 pairs at 3.38 Å, none of the Fe2–Fe3 pairs at 3.74 Å and all of the Fe1–Fe2 pairs at 3.85 Å", "energy_meV_per_magnetic_atom": -554}, {"order": "spins opposed in all of the Fe3–Fe3 pairs at 2.41 Å, all of the Fe1–Fe1 pairs at 2.48 Å, all of the Fe1–Fe2 pairs at 2.48 Å, all at 3.34 Å, all of the Fe2–Fe3 pairs at 3.34 Å, all of the Fe1–Fe3 pairs at 3.38 Å, none of the Fe2–Fe3 pairs at 3.74 Å and none of the Fe1–Fe2 pairs at 3.85 Å", "energy_meV_per_magnetic_atom": -522}, {"order": "parallel spins", "energy_meV_per_magnetic_atom": 0}]}, "structure": {"cell": {"a": 5.647, "b": 6.917, "c": 8.356, "alpha": 107.87, "beta": 106.69, "gamma": 94.9}, "sites": [["Ca", "2i", 0.1556, 0.1637, 0.1985], ["Ca", "2i", 0.1719, 0.372, 0.8873], ["Ca", "2i", 0.3051, 0.9173, 0.6029], ["Fe", "2i", 0.1972, 0.4478, 0.5696], ["Fe", "2i", 0.3874, 0.6289, 0.291], ["Fe", "2i", 0.4073, 0.825, 0.975], ["N", "2i", 0.1099, 0.5681, 0.3793], ["N", "2i", 0.245, 0.7331, 0.1099], ["N", "2i", 0.2525, 0.027, 0.8899], ["N", "2i", 0.327, 0.1994, 0.5066], ["N", "2i", 0.4747, 0.6038, 0.7936]], "relaxed_in": "r²SCAN", "starting_structure": "a calculated one from the Materials Project"}, "ground_state": {"method": "r²SCAN", "program": "dft", "energy_above_hull_meV_per_atom": 0}, "notes_on_the_results": {"notes": ["By their coarse meshes of k-points, the list's energies can be several meV off.", "Spins are opposed in all of the Fe3–Fe3 pairs at 2.41 Å and in all of the Fe1–Fe1 pairs at 2.48 Å. The pairs that N bridges at over 140° are Fe–N–Fe at 3.74 Å (155°) and 3.85 Å (165°), all opposed.", "This is the lowest state found from 62 collinear starts. The list's distances and energies, per Fe, are from rougher runs with fewer k-points, on one structure close to the final one. With the two compared states relaxed and with the full k-points, this state lies 346 meV per Fe below the state that parallel spins led to. Some spins of a parallel start turned over by themselves, so there is no relaxed parallel state to compare with. The list leaves out further states, from −443 up. In the list, the state at 0 is a metal.", "Without a U, the gap in r²SCAN of a compound with moments on an open d shell can be several times too narrow."]}}